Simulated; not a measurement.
{"formula": "C4H6FO6Tb", "space_group": "C2/m", "property": "electric field gradients and quadrupole couplings", "method": {"name": "r²SCAN+rVV10", "program": "our DFT code", "known_error": "In our tests on 74 crystals, 83 quadrupole couplings of various elements lay typically 10% from the measured ones, and within 25% four times in five, though small ones can be far off."}, "notes": ["The gradients are for atoms at rest. Vzz is the tensor's principal value of largest size. A coupling is the size of eQVzz/h, for the isotope's tabulated quadrupole moment Q (Stone, IAEA, INDC(NDS)-0833, 2021). A site's number counts its element's sites in the structure's order.", "Our tests had no ²H. Where water or a CH₃, NH₃ or NH₄ group turns, a measured coupling is an average, and can be far smaller.", "Any hyperfine field from the 4f moments of Tb is left out.", "The remaining notes are on the crystal's structure and ground state.", "Tb is calculated as trivalent, with its 4f electrons held in the core, so their moment and levels are left out. Its PAW file is pslibrary's, regenerated with an added f projector that was set by agreement with VASP.", "Tb's filled 4f level can really lie above the anions' bands, and narrow the gap greatly.", "The gap in r²SCAN+rVV10 is usually too narrow, unless a real 4f level lies inside it."], "caution": "Some of these results are doubtful; see the notes after them.", "structure": {"cell": {"a": 9.07, "b": 9.742, "c": 8.84, "beta": 119.51}, "sites": [["Tb", "4i", 0.1002, 0, 0.2368], ["H", "8j", 0.0497, 0.391, 0.2437], ["H", "8j", 0.1225, 0.3362, 0.958], ["H", "8j", 0.1693, 0.0778, 0.5856], ["C", "8j", 0.0874, 0.3755, 0.8287], ["C", "8j", 0.132, 0.2713, 0.7308], ["O", "4i", 0.2062, 0, 0.5423], ["O", "4i", 0.3255, 0, 0.16], ["O", "8j", 0.0793, 0.15, 0.7208], ["O", "8j", 0.2188, 0.3091, 0.6634], ["F", "4g", 0, 0.1319, 0]], "relaxed_in": "r²SCAN+rVV10", "starting_structure": "a measured one from the Crystallography Open Database"}, "values": {"sites": {"Tb": {"Vzz_1e21_V_per_m2": null}, "H1": {"Vzz_1e21_V_per_m2": 2.6, "asymmetry": 0.09, "isotope": "2H", "quadrupole_coupling_size_MHz": 0.18, "highest_NQR_line_MHz": 0.139}, "H2": {"Vzz_1e21_V_per_m2": 2.68, "asymmetry": 0.06, "isotope": "2H", "quadrupole_coupling_size_MHz": 0.185, "highest_NQR_line_MHz": 0.142}, "H3": {"Vzz_1e21_V_per_m2": 3.59, "asymmetry": 0.08, "isotope": "2H", "quadrupole_coupling_size_MHz": 0.248, "highest_NQR_line_MHz": 0.191}, "C1": {"Vzz_1e21_V_per_m2": 4.48, "asymmetry": 0.21}, "C2": {"Vzz_1e21_V_per_m2": 4.03, "asymmetry": 0.33}, "O1": {"Vzz_1e21_V_per_m2": -12.9, "asymmetry": 0.79, "Vzz_axis": "at 87° to the line to its nearest atom, an H", "isotope": "17O", "quadrupole_coupling_size_MHz": 8.0, "highest_NQR_line_MHz": 2.19}, "O2": {"Vzz_1e21_V_per_m2": -19.0, "asymmetry": 0.89, "Vzz_axis": "at 88° to its shortest bond (to C)", "isotope": "17O", "quadrupole_coupling_size_MHz": 11.8, "highest_NQR_line_MHz": 3.16}, "O3": {"Vzz_1e21_V_per_m2": -11.7, "asymmetry": 0.79, "Vzz_axis": "at 89° to its shortest bond (to C)", "isotope": "17O", "quadrupole_coupling_size_MHz": 7.26, "highest_NQR_line_MHz": 1.99}, "O4": {"Vzz_1e21_V_per_m2": -12.4, "asymmetry": 0.54, "Vzz_axis": "at 88° to its shortest bond (to C)", "isotope": "17O", "quadrupole_coupling_size_MHz": 7.69, "highest_NQR_line_MHz": 2.19}, "F": {"Vzz_1e21_V_per_m2": 2.44, "asymmetry": 0.25}}}, "ground_state": {"method": "r²SCAN+rVV10", "program": "our DFT code", "energy_above_hull_meV_per_atom": 132, "magnetic_order_without_4f_moments": "none"}, "notes_on_the_results": {"notes": ["In 10²¹ V/m², Vzz comes out as +12.1 (asymmetry 0.03) at Tb. That isn't given as a value, since the 4f electrons are frozen as a round shell, which leaves out their own gradient.", "By Löwdin's projections, O1's p orbital along the axis of Vzz holds 1.90 electrons, and the two across it 1.56 each on average; O2's p orbital along the axis of Vzz holds 1.89 electrons, and the two across it 1.43 each on average; O4's p orbital along the axis of Vzz holds 1.80 electrons, and the two across it 1.51 each on average. These counts move charge from anions to cations, so they compare only between sites with like neighbours, and to about 0.03 electron. In our tests such counts followed large changes of a gradient, but not always those of about 10%.", "Where the asymmetry is near 1, Vzz's sign and axis say little.", "The remaining notes are on the crystal's structure and ground state.", "Its volume ends 6% smaller than in the measured structure from which it began. The calculation leaves out thermal and zero-point expansion."]}, "run_times": {"this_property": ["Our DFT code, r²SCAN+rVV10 single point with electric field gradients (36 atoms, 128 k-points): 15 s on 16 vCPUs (AMD EPYC).", "Our DFT code, r²SCAN+rVV10 single point (36 atoms, 128 k-points): 24 s on 16 vCPUs (AMD EPYC).", "Together these used 10 vCPU-minutes."]}}